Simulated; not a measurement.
{"formula": "Ca2AuBi", "space_group": "P4/mmm", "property": "optical response and colour of a metal", "method": {"name": "r²SCAN+rVV10", "program": "dft", "known_error": "In our tests on 21 metals, its reflectance near 633 nm missed the measured one by 4 percentage points in the median, but by 19 to 28 in copper, TiN and AuAl₂, and in an earlier test by 38 in VN."}, "notes": ["The spectrum is that of independent particles, without local fields or spin–orbit coupling. The free electrons' damping isn't calculated, but taken as 0.1 eV. The transitions between bands are smeared by 0.1 eV, and their lifetimes, which would smooth peaks and dips, are left out.", "A reflectance is a flat surface's at normal incidence, and the colour is that of its mirror reflection in daylight. They and ε are means over polarisations. The film is free-standing and has that mean ε, and the sunlight is AM1.5G. The sphere is far smaller than the wavelength, and a value for a range is a mean over photon energy.", "r²SCAN+rVV10 puts the filled d bands of Au too high, so any transitions from them begin too low, in a true metal by some tenths of an eV.", "The lowest plasmon is taken as the first energy at which ε₁ rises through zero with an ε₂ under 2, or under 5 if that zero is sharp. The strongest peak of energy loss can lie far higher. Over 8 eV ε₁ often grazes zero, so the plasmon can be many eV wide, and another zero could have counted. Its energy hasn't been tested against measurement."], "values": {"unscreened_plasma_energy_of_free_electrons_eV": 4.25, "least_unscreened_plasma_energy_over_polarisations_eV": 2.33, "polarisation_of_plasmon_and_onset": "along c", "lowest_plasmon_eV": 11.18, "interband_onset_eV": null, "reflectance_percent": {"450 nm": 47, "550 nm": 59, "633 nm": 67, "650 nm": 69}, "permittivity_at_633_nm": {"ε1": -8.2, "ε2": 16}, "interband_ε2": {"0.5 eV": 9.8, "0.75 eV": 15, "1 eV": 11, "1.25 eV": 19, "1.5 eV": 34, "2 eV": 15, "3 eV": 5.8, "5 eV": 6.4}, "plasmonic_quality_−ε1/ε2_at_633_nm": 0.52, "colour_CIELAB": {"L*": 82, "a*": 0, "b*": 13, "C*": 13}, "sunlight_absorbed_by_an_opaque_piece_percent": 38, "daylight_through_a_10_nm_film_percent": 32, "width_of_hyperbolic_range_eV": 0.82, "absorption_of_a_small_sphere_in_water_um2_per_um3": {"400 to 700 nm": 31, "700 to 1350 nm": 2.8}, "mean_interband_ε2_from_800_to_2500_nm": 18}, "structure": {"cell": {"a": 5.3, "c": 3.791}, "sites": [["Ca", "2e", 0, 0.5, 0.5], ["Au", "1a", 0, 0, 0], ["Bi", "1c", 0.5, 0.5, 0]], "relaxed_in": "r²SCAN+rVV10", "starting_structure": "a calculated one from the Open Quantum Materials Database"}, "ground_state": {"method": "r²SCAN+rVV10", "program": "dft", "energy_above_hull_meV_per_atom": 113, "magnetic_order": "none"}, "notes_on_the_results": {"notes": ["The free electrons' plasma energy is 4.25 eV (2.3 across c and 6.6 along c). The plasmon is given for light polarised along c, where the crystal conducts best. That polarisation's ε₁ first rises through zero at 2.64 eV, but with an ε₂ of 4.1 that is too damped to count as a plasmon. With such a loss a zero counts only if its width is under a fifth of its energy, and this one's width is 1.45 eV. The lowest zero that is sharp, or has little loss, is the plasmon at 11.18 eV.", "Up to 8 eV, the mean ε₂ of the transitions between bands has local peaks of 34 at 1.5 eV and 7.0 at 3.8 eV. For light polarised along c, the ε₂ of the transitions between bands is already over 1 at 0.3 eV, the lowest energy that is looked at, so no onset is given. A clear window, in which it stays under 1 just above the plasmon, is looked for only where the plasmon lies under 5 eV.", "At 633 nm, by axis, ε is −8.9 + 22i across c and −6.8 + 3.5i along c. Depending on the polarisation, it reflects 64% across c and 74% along c, a contrast of 10 points.", "Between 0.5 and 5 eV, a small sphere of it in water absorbs with its most prominent peak at 3.08 eV, where its cross-section for each volume is 47 μm² per μm³ and ε is −1.8 + 6.1i for the polarisation that absorbs most. By 5 eV that cross-section has risen further, to 70. The sphere's plasmon needs ε₁ near −3.5 and a small ε₂.", "From 0.50 eV to 1.32 eV the crystal is hyperbolic: ε₁ is negative for one polarisation and positive for another, and in both larger in size than ε₂. The loss matters least at 1.00 eV, where ε is 28 + 12i across c and −47 + 15i along c. Its lower end is set by the positive ε₁, and just beyond it ε is 9.5 + 10i across c. Its upper end is set by the positive ε₁, and just beyond it ε is 37 + 38i across c.", "The remaining notes are on the crystal's structure and ground state.", "Another structure of this formula, one from our own calculations in space group P2_1/m, lies 102 meV per atom below the crystal."]}, "run_times": {"this_property": ["r²SCAN+rVV10 single point with independent-particle optics (4 atoms, 512 k-points, 68 bands, k·p interpolation between the k-points): 52 s on 4 vCPUs (Intel Xeon)."]}}